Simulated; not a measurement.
{"formula": "La3MoO6", "space_group": "R-3", "property": "magnetic ground state among collinear orders", "method": {"name": "r²SCAN+U (U = 2.7 eV on Mo)", "program": "dft", "known_error": "On oxides and halides with a U in our tests, it told rightly whether a magnet has a net moment or is an antiferromagnet in 158 of 184, missed measured ordered moments by 0.3 μB on average, and gave an order to 10 of 11 that really have none."}, "notes": ["The moments are spins alone, and a site's is that within a sphere whose radius is about 0.4 of its atom's shortest bond. That holds only a third to three quarters of a 4d or 5d ion's spin.", "A label such as Mo1 counts that element's sites, in the structure's order.", "The gap in r²SCAN+U may be too narrow, but a U on Mo or W can also open a gap in a crystal that is really a metal."], "caution": "Some of these results are doubtful; see the notes after them.", "values": {"magnetic_order": "antiferromagnetic", "kind_of_order_is_decided_in_this_method": false, "net_moment_μB_per_formula_unit": 0.0, "site_moments_μB": {"Mo1": [1.74, -1.74], "Mo2": [1.86, -1.86]}, "list_of_orders": [{"order": "the ground state's order (spins opposed in none of the Mo1–Mo2 pairs at 5.61 Å, 2/3 at 6.12 Å and 2/3 of the Mo1–Mo1 pairs at 6.93 Å)", "energy_meV_per_magnetic_atom": -0.9}, {"order": "spins opposed in half of the Mo1–Mo2 pairs at 5.61 Å, half at 6.12 Å and all of the Mo1–Mo1 pairs at 6.93 Å", "energy_meV_per_magnetic_atom": -0.9}, {"order": "spins opposed in all of the Mo1–Mo2 pairs at 5.61 Å, all at 6.12 Å and none of the Mo1–Mo1 pairs at 6.93 Å", "energy_meV_per_magnetic_atom": -0.6}, {"order": "parallel spins", "energy_meV_per_magnetic_atom": 0}]}, "structure": {"cell": {"a": 10.097, "c": 11.227}, "sites": [["La", "18f", 0.0416, 0.2667, 0.2002], ["Mo", "3a", 0, 0, 0], ["Mo", "3b", 0, 0, 0.5], ["O", "18f", 0.0279, 0.185, 0.888], ["O", "18f", 0.0324, 0.2049, 0.4051]], "relaxed_in": "r²SCAN+U (U = 2.7 eV on Mo)", "starting_structure": "a calculated one from the Alexandria database"}, "ground_state": {"method": "r²SCAN+U", "program": "dft", "energy_above_hull_meV_per_atom": 45}, "notes_on_the_results": {"notes": ["By their coarse meshes of k-points, the list's energies can be several meV off.", "The lowest orders that were compared lie within 1 meV per magnetic atom of each other, so in this method the crystal would order only below about 10 K, if at all, unless other pairs of spins couple more strongly.", "The magnetic order is undecided, since the lowest states are too close to rank with confidence. One of them has a net moment of 1.5 μB per formula unit, and the values are for another. Spins are parallel out to 5.61 Å, and opposed in 2/3 of the Mo1–Mo2 pairs at 6.12 Å and in 2/3 of the Mo1–Mo1 pairs at 6.93 Å. The spins form alternating (110) layers, 5.0 Å apart.", "This is the lowest state found from eight collinear starts. The list's distances and energies, per Mo, are from rougher runs with fewer k-points, on the structure relaxed from parallel spins. With the full k-points, and relaxed only where that promised a gain, this state lies 0.9 meV per Mo below parallel spins. Relaxing this order promised next to no gain, so its structure is the one to which the parallel start relaxed. In the rougher runs, an opposed order at −0.9 meV per Mo has a gap in r²SCAN+U that is 0.26 eV wider than parallel spins'. The list leaves out further states, from −0.5 up."]}}